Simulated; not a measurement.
{"formula": "Ba2Pd4AuSb3", "space_group": "P-4m2", "property": "orbital make-up of the electronic states", "method": {"name": "r²SCAN, with Löwdin's projections of the states", "program": "our DFT code", "known_error": "In our tests on 61 crystals, our DFT code and VASP agreed within 0.05 eV on a centre and 1 point on a share nine times in ten, but another choice of orbitals often changes a share by 10 to 60% of itself, and typically moves a centre by 0.1 eV, or by 0.3 for an early metal's d and 0.7 for a metal's p."}, "notes": ["Our DFT code projects the states on free atoms' orbitals, made orthogonal by Löwdin's method, and our own script averages over energy, so counts and shares are approximate.", "A shell's centre is the mean energy of the middle 80% of its filled states, over all its element's atoms, and its marks are the means around their 10% and 90% points. Its count includes its share of the bonds, so a formally empty shell has one too.", "Energies are from the Fermi level, and states are counted down to −12 eV, or −17 for Ba 5p, Sb 5s and Sb 5p. A shell may have gaps between its marks, so its centre is a mean and needn't be a level. Weight in a distant band can pull a mark far out, and the centre too.", "Densities of states are of both spins, and are converged to about 5%, except beside narrow peaks and in dips. Those at the Fermi level are averaged over about 0.1 eV, so beside a steep edge they take in its tail.", "The rest of the states lies in shells that aren't named, such as most elements' outer s, or in no orbital, as between the atoms. Most metals' empty p shells aren't projected on, so their neighbours' counts and shares take in part of that weight.", "The empty d shell of Ba is projected on for the shares, and not for the counts.", "The d shell of Ba is wide enough to take in part of the neighbours' states, so its weight at the Fermi level can be too high.", "These states are calculated without spin–orbit coupling, which would split Au 5d, Ba 5p and Sb 5p."], "values": {"filled_shells": {"Ba 5p": {"electrons_per_atom": 6.0, "centre_eV": -13.38, "lower_mark_eV": -13.5, "upper_mark_eV": -12.6}, "Pd 4d": {"electrons_per_atom": 9.4, "centre_eV": -2.96, "lower_mark_eV": -4.5, "upper_mark_eV": -1.4}, "Au 5d": {"electrons_per_atom": 9.8, "centre_eV": -4.08, "lower_mark_eV": -4.9, "upper_mark_eV": -1.9}, "Sb 5s": {"electrons_per_atom": 1.7, "centre_eV": -9.59, "lower_mark_eV": -10.3, "upper_mark_eV": -4.7}, "Sb 5p": {"electrons_per_atom": 3.8, "centre_eV": -2.98, "lower_mark_eV": -5.1, "upper_mark_eV": -0.5}}, "states_at_the_fermi_level_per_eV_per_atom": 0.46, "mean_states_per_eV_per_atom_in_ranges_from_the_fermi_level": {"−1.5 to 0 eV": 0.63, "−0.3 to 0 eV": 0.49, "0 to 0.3 eV": 0.47, "0 to 1.5 eV": 0.36}, "shares_at_the_fermi_level_percent": {"Sb 5p": 39, "Pd 4d": 29, "Ba 5d": 18, "Sb 5s": 2, "Au 5d": 2, "the rest": 10}, "states_at_the_fermi_level_per_eV_per_atom_of_its_element": {"Ba 5d": 0.41, "Pd 4d": 0.33, "Au 5d": 0.094, "Sb 5s": 0.036, "Sb 5p": 0.59}}, "structure": {"cell": {"a": 4.751, "c": 10.622}, "sites": [["Ba", "2g", 0, 0.5, 0.2539], ["Pd", "1a", 0, 0, 0], ["Pd", "1b", 0.5, 0.5, 0], ["Pd", "2g", 0, 0.5, 0.6247], ["Au", "1c", 0.5, 0.5, 0.5], ["Sb", "1d", 0, 0, 0.5], ["Sb", "2g", 0, 0.5, 0.877]], "relaxed_in": "r²SCAN", "starting_structure": "a calculated one from the Alexandria database"}, "ground_state": {"method": "r²SCAN", "program": "our DFT code", "energy_above_hull_meV_per_atom": 15, "magnetic_order": "none"}, "notes_on_the_results": {"notes": ["Within 1.5 eV of the Fermi level the density of states, per eV and atom and averaged over about 0.1 eV, is highest (0.86) at the lower end of that range. Within 1.5 eV of the Fermi level it is lowest (0.26) at +1.25 eV."]}, "run_times": {"this_property": ["Our DFT code, r²SCAN single point with density of states, 2 runs (10 atoms, 256 k-points, 1,372-point k-mesh for the density of states): 33 to 34 s each on 16 vCPUs (AMD EPYC).", "Of these, the runs added for the analysis of the shells (methods run: r²SCAN) used 9.1 vCPU-minutes.", "Of these, the runs added for the analysis of the Fermi level (methods run: r²SCAN) used 8.8 vCPU-minutes.", "A calculation may also rest on runs that weren't added for it."]}}